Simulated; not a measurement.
{"reaction": "GaMe2I → GaMeI + Me", "what": "Loss of Me from iododimethylgallium as a radical, in the gas", "ligands": {"Me": "methyl"}, "about": "Each species is calculated as one uncharged molecule in vacuum, in its lowest form found, whatever its form in a real solid, liquid or vapour. Molecules are chosen to fill series, and some have never been made.", "series": ["Loss of Me from MMe2I as a radical, in the gas", "Loss of X from GaIX2 as a radical, in the gas", "Loss of Me from GaMe2Z as a radical, in the gas"], "method": {"program": "The DFT code, in Gaussian basis sets, with all electrons and scalar relativity (X2C).", "structures": "Shapes, conformers and spins were searched with the learned potential OrbMol-v2. The lowest few of each spin were then relaxed in PBE0-D3(BJ), which also gave the harmonic vibrations. That used x2c-TZVPPall on C and H, and the energies' basis on other atoms.", "energies": "Single points on those structures, each with a search for lower electronic states, in x2c-TZVPPall (quadruple zeta from K on) with added diffuse functions, and with no counterpoise correction. Open shells are unrestricted, and so is a singlet where that lowers it. Each species has the spin that is lowest in ωB97M-V, which is the main method. ωB97M(2) is a double hybrid.", "CCSD(T)": "On restricted Hartree–Fock orbitals, in x2c-TZVPPall, plus MP2's change on going to x2c-QZVPPall with added diffuse functions. Hf to Hg instead have cc-pwCVTZ-PP and cc-pwCVQZ-PP, with core potentials. The valence is correlated, with any shells just under it, and the rest is frozen. It isn't extrapolated to a complete basis.", "thermal_terms": "An ideal gas at 1 bar, of rigid rotors with PBE0-D3(BJ)'s unscaled harmonic vibrations. The entropy of modes under about 100 cm⁻¹ is damped by Grimme's formula. Only one conformer counts, so entropies and free energies of floppy molecules are rough. All the methods share these terms, and the spin–orbit shift.", "charges_and_bond_orders": "Intrinsic charges and spin populations come from the DFT code's own form of intrinsic atomic orbitals, and bond orders are Wiberg–Mayer indices in similar orbitals.", "spin_orbit_coupling": "Its shift is that of self-consistent two-component PBE0, in a triple-zeta basis with spin–orbit core potentials on heavy atoms. A light degenerate radical has its first-order lowering instead, and a free F, Cl or Br atom has its hydride's shift plus that lowering (an atom's from the DFT code's built-in PBE atom)."}, "check_against_measurements": "This reaction counts as unchecked, as the check had too few cases like it. On 36 measured main-group bond enthalpies (nearly all to H, halogens or alkyls, and none of them to Ga or In), ωB97M-V is off by a mean of 10 kJ/mol (3.1%), and passes the marks that were set beforehand.", "check_of_the_search": "Of 139 random reactions that were searched again, with 2.5 times the effort and other random starts, 0 of 263 species and 2 of 32 saddles came out over 4 kJ/mol lower. The largest fall in a barrier was 41 kJ/mol (13%). The reaction enthalpies moved by a mean of 0.1 kJ/mol (0.04%). That leaves out 1 whose repeat hadn't ended.", "products_less_reactants": {"enthalpy_at_298_K_kJ_per_mol": {"ωB97M-V": 306.8, "PBE0-D3(BJ)": 296.6, "r²SCAN-D4": 281.0, "ωB97M(2)": 312.8, "CCSD(T)": 309.7}, "agreement": "The 5 values agree on its sign. They span 32 kJ/mol, or 10% of ωB97M-V's.", "its_parts_kJ_per_mol": {"ωB97M-V electronic energy": 321.6, "spin–orbit shift": -0.7, "PBE0-D3(BJ) zero-point energy": -18.0, "heating to 298 K": 4.0}, "PBE0-D3(BJ)_entropy_at_298_K_J_per_mol_K": 157, "ωB97M-V_Gibbs_energy_at_1_bar_kJ_per_mol": {"298 K": 260, "500 K": 227, "700 K": 194}, "D3(BJ)_dispersion's_part_of_PBE0's_value_kJ_per_mol": 5.6}, "the_broken_bond_in_PBE0-D3(BJ)": {"ligand": "Me", "distances_Å": {"Ga–C": 1.946}, "bond_order": 0.89, "relaxed_force_constant_N_per_m": 239, "ligand's_intrinsic_charge_e": -0.27, "ligand's_Bader_charge_e": -0.37, "electronic_energy_to_part_the_unrelaxed_fragments_kJ_per_mol": 345, "their_relaxation_afterwards_kJ_per_mol": {"the rest": -2, "the ligand": -33}}, "ceilings_on_the_rate": {"method": "A rough ceiling, as no path was searched: the equilibrium constant, times the rate at which the two products would rejoin if every collision of hard spheres 5 Å across did so, and at most kT/h. A barrier to rejoining, a change of spin or the need to line up makes the real rate lower, perhaps by powers of ten. It's the forward rate alone, in the high-pressure limit, so a small molecule at a reactor's pressure can be far slower, and a surface far faster. The rates aren't checked against measurements, and an error of 10 kJ/mol changes one 8-fold at 300 °C. The methods share their entropies, whose error can be tenfold too, and isn't in the spread.", "200 °C": {"log10_of_the_rate_per_s": {"ωB97M-V": -15.5, "PBE0-D3(BJ)": -14.4, "r²SCAN-D4": -12.7, "ωB97M(2)": -16.2, "CCSD(T)": -15.8}, "spread_across_methods_in_powers_of_ten": 3.5, "in_ωB97M-V": {"set_by": "the products' parting", "ΔH_kJ_per_mol": 307, "log10_of_the_prefactor_of_exp(−ΔH/RT)_per_s": 18.4}}, "300 °C": {"log10_of_the_rate_per_s": {"ωB97M-V": -9.6, "PBE0-D3(BJ)": -8.7, "r²SCAN-D4": -7.2, "ωB97M(2)": -10.1, "CCSD(T)": -9.9}, "spread_across_methods_in_powers_of_ten": 2.9, "in_ωB97M-V": {"set_by": "the products' parting", "ΔH_kJ_per_mol": 306, "log10_of_the_prefactor_of_exp(−ΔH/RT)_per_s": 18.3}}, "400 °C": {"log10_of_the_rate_per_s": {"ωB97M-V": -5.4, "PBE0-D3(BJ)": -4.6, "r²SCAN-D4": -3.4, "ωB97M(2)": -5.9, "CCSD(T)": -5.7}, "spread_across_methods_in_powers_of_ten": 2.5, "in_ωB97M-V": {"set_by": "the products' parting", "ΔH_kJ_per_mol": 306, "log10_of_the_prefactor_of_exp(−ΔH/RT)_per_s": 18.3}}}, "species": [{"species": "GaMe2I", "name": "iododimethylgallium", "formula": "C2H6GaI", "spin": "singlet", "starts_relaxed": {"by the learned potential": 16, "by DFT, until clearly higher": 1}, "in_PBE0-D3(BJ)": {"bonds_to_the_centre": [{"ligand": "Me", "count": 2, "distances_Å": {"Ga–C": 1.945}, "bond_order": 0.89, "relaxed_force_constant_N_per_m": 240, "ligand's_intrinsic_charge_e": -0.27}, {"ligand": "I", "count": 1, "distances_Å": {"Ga–I": 2.52}, "bond_order": 1.07, "relaxed_force_constant_N_per_m": 142, "ligand's_intrinsic_charge_e": -0.23}], "angles_degrees": {"C–Ga–C": [132], "C–Ga–I": [114]}, "centre's_charge_e": {"intrinsic": 0.76, "Bader": 1.25}, "dipole_moment_D": 2.9, "highest_filled_level_eV": -7.1, "orbital_gap_eV": 5.97, "zero_point_energy_kJ_per_mol": 189.7, "entropy_at_298_K_J_per_mol_K": 374, "strongest_harmonic_infrared_bands_[cm⁻¹,km/mol]": [[226, 32], [549, 20], [614, 36], [748, 24], [784, 108]], "atoms_Å": "Ga 0.000 0.000 0.000; C -1.935 -0.029 -0.197; H -2.359 -0.751 0.504; H -2.192 -0.361 -1.204; H -2.379 0.950 -0.017; C 1.239 1.432 0.448; H 0.726 2.382 0.599; H 1.972 1.540 -0.353; H 1.783 1.168 1.356; I 1.102 -2.231 -0.396"}}, {"species": "GaMeI", "name": "iodo(methyl)gallium", "formula": "CH3GaI", "spin": "doublet", "⟨S²⟩_in_ωB97M-V": 0.755, "starts_relaxed": {"by the learned potential": 24, "by DFT, until clearly higher": 3}, "in_PBE0-D3(BJ)": {"bonds_to_the_centre": [{"ligand": "Me", "count": 1, "distances_Å": {"Ga–C": 1.993}, "bond_order": 0.91, "relaxed_force_constant_N_per_m": 175, "ligand's_intrinsic_charge_e": -0.22}, {"ligand": "I", "count": 1, "distances_Å": {"Ga–I": 2.541}, "bond_order": 1.16, "relaxed_force_constant_N_per_m": 129, "ligand's_intrinsic_charge_e": -0.18}], "angles_degrees": {"C–Ga–I": [116]}, "centre's_charge_e": {"intrinsic": 0.41, "Bader": 0.79}, "centre's_intrinsic_spin_population": 0.66, "dipole_moment_D": 2.61, "highest_filled_level_eV": -5.84, "orbital_gap_eV": 2.81, "zero_point_energy_kJ_per_mol": 93.5, "entropy_at_298_K_J_per_mol_K": 337, "strongest_harmonic_infrared_bands_[cm⁻¹,km/mol]": [[218, 28], [504, 19], [717, 14], [1155, 7], [1435, 8]], "atoms_Å": "Ga 0.000 0.000 0.000; C -0.785 0.372 -1.794; H -1.861 0.206 -1.717; H -0.355 -0.347 -2.493; H -0.577 1.390 -2.116; I -0.375 -2.334 0.931"}}, {"species": "Me", "name": "methyl radical", "formula": "CH3", "smiles": "[CH3]", "spin": "doublet", "⟨S²⟩_in_ωB97M-V": 0.753}], "run_times": ["search over shapes, conformers and spins, with the learned potential OrbMol-v2, 3 runs (4 to 10 atoms): 14 to 34 s each on 4 vCPUs (AMD EPYC).", "PBE0-D3(BJ) relaxations and vibrations, in the DFT code, 3 runs (4 to 10 atoms): 14 to 329 s each on 4 vCPUs (AMD EPYC, Intel Xeon).", "single points in four functionals, with PBE0's charges and bond orders, in the DFT code, 3 runs (4 to 10 atoms): 15 to 113 s each on 4 vCPUs (AMD EPYC).", "PBE0 single points without and with spin–orbit coupling, in the DFT code, 3 runs (4 to 10 atoms): 3 to 31 s each on 4 vCPUs (AMD EPYC).", "CCSD(T) in a triple-zeta basis, and MP2 in a quadruple-zeta one, in the DFT code (10 atoms): 31 s on 16 vCPUs (AMD EPYC).", "CCSD(T) in a triple-zeta basis, and MP2 in a quadruple-zeta one, in the DFT code (6 atoms): 74 s on 8 vCPUs (AMD EPYC).", "CCSD(T) in a triple-zeta basis, and MP2 in a quadruple-zeta one, in the DFT code (4 atoms): 4 s on 4 vCPUs (AMD EPYC).", "PBE0-D3(BJ) single points of the two unrelaxed fragments, in the DFT code (6 atoms): 8 s on 4 vCPUs (AMD EPYC)."]}